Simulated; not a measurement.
{"material": "amorphous SiO₂/largely crystalline HfO₂ with an oxide layer of 50% Ag and 50% Ba", "family": "dipole layers between amorphous silica and largely crystalline hafnia", "design": {"dopant": "Ag", "codopant": "Ba", "share": 50}, "added_cations_1e14_per_cm2": {"Ag": 3.63, "Ba": 3.63}, "method": "Learned potentials made this structure. NEP89 quenched the two films, and PET-MAD relaxed them, and then, with every mass set to 25 u, melted the middle of the stack at 5000 K, held it at 3200 K for 4.5 ps, cooled it to 1400 K in 9 ps and then to 100 K, and relaxed it. r²SCAN at 500 eV (PAW, Γ point, dipole correction) then relaxed it for up to 12 steps, towards 0.12 eV/Å. Atoms tagged 0 stayed where the potentials put them, and those tagged 2 moved as one body. The undoped stacks' and crystalline oxides' values were calculated beforehand in the DFT code, with the same PAW files. A threshold shift is the vacuum step of a blank, which is the same stack with a layer of HfO₂, less this stack's.", "check_against_measurements": "This method missed its check: for six elements, differences between mean shifts were 0.32 V off, where 0.25 was allowed and predicting no change gives 0.44. That supports a large change's direction, and not its size. The other quantities are unchecked. No measured shift was compared for Ag. No measured shift was compared for Ba.", "limits": "There is no silicon channel, gate metal or fixed charge, and the layer was put at the interface by hand. The potentials have no explicit long-range electrostatics. PET-MAD's energies favour large dipoles more than r²SCAN's do, so it probably exaggerates differences between layers. The slab's free faces can set its gap. The melt's height is fixed by an assumed volume for each oxide, which the added thickness mostly repeats.", "note": "This is one small glass. Its step scatters from glass to glass by 0.6 to 1.2 V, depending on the layer, so only the mean of many is a prediction. A state's shares are as the DFT code divides it among the atoms, and another division would give other shares.", "zero_of_the_shifts": "The blank only adds HfO₂ to HfO₂, which should shift nothing, yet its vacuum step lies 0.26 ± 0.05 V from that of the stack with no layer, for an unknown cause. So the zero of these shifts is unsure by about that much, and those from the blank were mostly more negative than the measured ones.", "threshold_shift_of_all_cells_V": {"mean": -1.157, "standard_error": 0.089, "cells": 121, "mean_from_the_stack_with_no_layer": -0.899}, "r2SCAN": {"vacuum_step_hafnia_less_silica_eV": -1.132, "slab_gap_eV": 0.934, "highest_filled_state_shares": {"O": 0.92, "Si": 0.07, "Hf": 0.0, "Ba": 0.0, "Ag": 0.0}, "lowest_empty_state_shares": {"O": 0.38, "Si": 0.02, "Hf": 0.02, "Ba": 0.02, "Ag": 0.57}, "threshold_shift_V": -0.038, "largest_force_left_eV_per_angstrom": 0.193, "dopants": {"Ag": {"effective_coordination_number": 2.72, "oxygen_bond_angstrom": 2.302, "share_of_its_oxygens_on_Si": 0.7, "share_of_its_oxygens_on_Hf": 0.5}, "Ba": {"effective_coordination_number": 5.03, "oxygen_bond_angstrom": 2.682, "share_of_its_oxygens_on_Si": 0.68, "share_of_its_oxygens_on_Hf": 0.37}}, "Si_O_Si_bridges": 43, "oxygens_on_one_Si": 10, "O_O_bonds": 0}, "structure_from_the_learned_potentials": {"cell_angstrom": [10.5, 10.5, 29.0], "elements": "O O O O O Si Si O O O O O O O Si O O Si O O O Si Si Si Si O O Si O O O Si O Si O O O O O O O Si O O O Si O Si O O Si Si O O Si O Si O O Si Si O O O Si O Si O O Si O Si Hf Hf Hf Hf Hf O O O O Hf O O Hf O Hf Hf Hf O O O O Hf O Hf O O O O O O O O O O O O O O O Hf Hf O Hf O Hf O O O Hf O Hf O O O O Hf O Hf O Hf Hf Hf O O O O O O O O O Hf Ba Ba O Ag O Ag Ba O Ba O O Ag O Ag", "tags": "11101111001111100001111010001011000001101101100001000001001011000110000121212121212221212211122211122221221121121221221211112211111121221221221111111111111111", "positions_angstrom": [[0.344, 8.01, 15.164], [2.688, 0.79, 8.112], [2.132, 4.802, 10.101], [6.349, 4.383, 5.768], [6.925, 8.96, 9.299], [1.48, 8.116, 16.256], [1.561, 4.025, 11.508], [2.094, 9.641, 16.381], [3.03, 7.819, 6.12], [0.044, 4.913, 8.498], [10.48, 0.464, 9.69], [7.322, 4.867, 11.398], [7.695, 10.228, 11.443], [5.079, 6.236, 11.486], [2.932, 10.185, 12.194], [4.617, 9.996, 6.288], [5.6, 1.878, 5.774], [1.66, 4.864, 8.554], [2.139, 3.711, 7.522], [0.708, 4.954, 12.426], [7.468, 7.535, 11.474], [6.771, 3.345, 11.394], [2.55, 9.957, 8.871], [7.954, 4.515, 6.032], [6.563, 6.258, 10.929], [3.749, 8.804, 8.469], [10.024, 2.492, 7.454], [2.183, 3.877, 5.901], [6.539, 2.815, 9.9], [4.959, 3.397, 7.847], [2.611, 6.908, 16.202], [10.272, 1.788, 10.548], [3.728, 3.622, 5.471], [8.817, 10.15, 6.168], [9.662, 0.844, 5.436], [1.021, 2.878, 5.306], [1.15, 9.013, 8.467], [5.349, 3.266, 12.225], [6.493, 6.412, 9.3], [2.187, 6.271, 7.959], [1.111, 2.606, 10.842], [4.012, 2.463, 11.702], [5.723, 0.973, 8.247], [2.661, 9.923, 10.543], [3.707, 8.82, 12.618], [6.803, 7.678, 8.319], [1.872, 5.429, 5.493], [10.202, 9.527, 8.95], [5.679, 7.827, 7.15], [1.623, 10.489, 13.006], [5.149, 3.364, 6.22], [10.038, 2.383, 5.826], [9.385, 9.998, 7.669], [8.171, 4.303, 7.647], [5.798, 0.552, 6.664], [4.065, 2.306, 10.096], [9.48, 3.697, 8.396], [8.848, 3.365, 5.286], [7.559, 2.319, 12.347], [4.233, 8.568, 6.955], [7.878, 8.863, 10.618], [9.285, 2.917, 9.829], [7.244, 10.468, 6.285], [8.555, 5.945, 5.515], [9.135, 7.288, 6.235], [3.972, 0.996, 12.362], [5.264, 2.323, 9.002], [8.223, 7.359, 7.594], [0.26, 7.228, 6.412], [1.817, 6.752, 6.448], [8.934, 8.699, 5.433], [8.269, 0.852, 12.477], [1.007, 1.374, 23.278], [5.329, 4.879, 19.566], [3.601, 3.124, 22.193], [10.41, 8.28, 19.552], [8.849, 6.624, 22.17], [3.868, 3.117, 20.068], [2.485, 4.873, 21.898], [6.38, 10.171, 19.933], [7.73, 4.875, 21.885], [7.888, 3.189, 18.066], [4.972, 3.128, 23.666], [7.414, 10.118, 23.703], [6.266, 1.372, 23.289], [9.118, 10.137, 20.081], [3.602, 6.626, 22.19], [2.538, 3.134, 18.521], [8.847, 10.124, 22.169], [2.158, 3.122, 23.714], [6.354, 6.666, 19.686], [6.572, 4.894, 17.901], [3.617, 8.392, 18.281], [6.266, 4.874, 23.286], [10.216, 3.124, 23.645], [1.011, 4.871, 23.28], [3.882, 4.802, 18.073], [3.878, 1.47, 18.012], [9.13, 3.127, 19.931], [5.011, 1.38, 21.708], [5.012, 8.374, 21.706], [7.415, 6.624, 23.701], [2.157, 6.624, 23.707], [3.859, 10.237, 20.014], [7.731, 8.373, 21.882], [10.258, 1.377, 21.688], [1.136, 3.113, 19.934], [9.107, 1.266, 18.05], [10.259, 8.378, 21.69], [6.499, 8.537, 17.972], [1.374, 1.526, 17.953], [6.268, 8.371, 23.285], [7.776, 6.7, 18.098], [7.414, 3.125, 23.703], [1.01, 8.375, 23.278], [3.873, 6.548, 20.046], [3.6, 10.127, 22.189], [4.97, 10.127, 23.661], [8.151, 0.397, 13.989], [2.156, 10.124, 23.71], [2.653, 10.295, 18.256], [9.095, 6.625, 19.992], [5.28, 1.41, 19.538], [6.4, 3.116, 19.678], [10.217, 6.625, 23.644], [4.971, 6.626, 23.666], [9.142, 4.967, 18.01], [5.195, 8.399, 19.559], [1.158, 6.577, 19.888], [2.584, 6.511, 18.41], [1.095, 10.022, 19.509], [10.445, 4.872, 19.56], [8.848, 3.125, 22.17], [10.458, 1.372, 19.521], [2.483, 1.376, 21.895], [10.259, 4.872, 21.692], [6.591, 1.272, 17.857], [2.486, 8.378, 21.897], [5.009, 4.879, 21.707], [0.995, 7.807, 17.806], [10.215, 10.13, 23.643], [7.73, 1.373, 21.892], [7.901, 6.715, 16.109], [7.778, 10.138, 18.494], [2.962, 7.256, 10.693], [6.343, 1.888, 15.098], [2.935, 3.533, 12.271], [3.614, 7.664, 14.385], [9.757, 1.264, 12.001], [6.347, 7.058, 14.745], [9.822, 5.484, 15.123], [1.376, 4.777, 18.003], [0.144, 0.231, 14.854], [9.398, 8.636, 10.043], [8.028, 3.185, 16.107], [4.681, 5.296, 13.454], [9.004, 8.479, 18.124], [4.929, 5.343, 16.154]]}, "structure_after_r2SCAN": {"cell_angstrom": [10.5, 10.5, 29.0], "elements": "O O O O O Si Si O O O O O O O Si O O Si O O O Si Si Si Si O O Si O O O Si O Si O O O O O O O Si O O O Si O Si O O Si Si O O Si O Si O O Si Si O O O Si O Si O O Si O Si Hf Hf Hf Hf Hf O O O O Hf O O Hf O Hf Hf Hf O O O O Hf O Hf O O O O O O O O O O O O O O O Hf Hf O Hf O Hf O O O Hf O Hf O O O O Hf O Hf O Hf Hf Hf O O O O O O O O O Hf Ba Ba O Ag O Ag Ba O Ba O O Ag O Ag", "tags": "11101111001111100001111010001011000001101101100001000001001011000110000121212121212221212211122211122221221121121221221211112211111121221221221111111111111111", "positions_angstrom": [[0.404, 7.638, 14.483], [2.667, 0.794, 7.99], [2.153, 4.827, 10.094], [6.349, 4.383, 5.768], [6.911, 8.962, 9.284], [1.591, 7.738, 15.501], [1.533, 3.974, 11.404], [2.253, 9.256, 15.655], [3.03, 7.819, 6.12], [0.044, 4.913, 8.498], [10.431, 0.434, 9.736], [7.366, 4.884, 11.372], [7.77, 10.308, 11.27], [5.15, 6.3, 11.644], [3.049, 10.276, 12.07], [4.617, 9.996, 6.288], [5.6, 1.878, 5.774], [1.66, 4.864, 8.554], [2.139, 3.711, 7.522], [0.518, 4.769, 12.265], [7.476, 7.585, 11.483], [6.768, 3.371, 11.374], [2.544, 10.0, 8.797], [7.954, 4.515, 6.032], [6.578, 6.274, 10.956], [3.749, 8.804, 8.469], [10.024, 2.492, 7.454], [2.183, 3.877, 5.901], [6.535, 2.836, 9.884], [4.959, 3.397, 7.847], [2.81, 6.578, 15.421], [10.285, 1.79, 10.539], [3.728, 3.622, 5.471], [8.817, 10.15, 6.168], [9.662, 0.844, 5.436], [1.021, 2.878, 5.306], [1.15, 9.013, 8.467], [5.338, 3.398, 12.188], [6.457, 6.436, 9.337], [2.187, 6.271, 7.959], [1.185, 2.542, 10.727], [4.026, 2.569, 11.667], [5.723, 0.973, 8.247], [2.708, 10.028, 10.455], [4.036, 9.016, 12.37], [6.803, 7.678, 8.319], [1.872, 5.429, 5.493], [10.202, 9.527, 8.95], [5.679, 7.827, 7.15], [1.746, 10.436, 12.918], [5.149, 3.364, 6.22], [10.038, 2.383, 5.826], [9.385, 9.998, 7.669], [8.171, 4.303, 7.647], [5.798, 0.552, 6.664], [4.054, 2.372, 10.073], [9.48, 3.697, 8.396], [8.848, 3.365, 5.286], [7.498, 2.282, 12.301], [4.233, 8.568, 6.955], [7.907, 8.885, 10.562], [9.299, 2.925, 9.837], [7.244, 10.468, 6.285], [8.555, 5.945, 5.515], [9.135, 7.288, 6.235], [4.022, 1.123, 12.353], [5.264, 2.326, 8.99], [8.223, 7.359, 7.594], [0.26, 7.228, 6.412], [1.817, 6.752, 6.448], [8.934, 8.699, 5.433], [8.285, 0.852, 12.405], [1.216, 1.076, 22.524], [5.517, 4.575, 18.844], [3.811, 2.827, 21.439], [10.628, 7.972, 18.805], [9.059, 6.326, 21.416], [4.073, 2.835, 19.281], [2.694, 4.575, 21.144], [6.588, 9.873, 19.214], [7.939, 4.577, 21.132], [8.089, 2.903, 17.383], [5.181, 2.831, 22.913], [7.624, 9.821, 22.949], [6.476, 1.075, 22.536], [9.344, 9.836, 19.324], [3.812, 6.328, 21.437], [2.757, 2.837, 17.732], [9.057, 9.826, 21.415], [2.368, 2.824, 22.96], [6.566, 6.398, 18.988], [6.84, 4.599, 17.294], [3.852, 8.083, 17.484], [6.476, 4.576, 22.533], [10.426, 2.826, 22.891], [1.22, 4.574, 22.526], [4.141, 4.543, 17.243], [4.129, 1.161, 17.206], [9.364, 2.82, 19.159], [5.221, 1.083, 20.954], [5.221, 8.077, 20.952], [7.625, 6.326, 22.947], [2.366, 6.327, 22.953], [4.056, 9.935, 19.239], [7.94, 8.076, 21.128], [10.468, 1.08, 20.934], [1.364, 2.797, 19.145], [9.365, 0.922, 17.271], [10.469, 8.08, 20.936], [6.699, 8.256, 17.259], [1.603, 1.216, 17.158], [6.477, 8.074, 22.531], [7.961, 6.424, 17.468], [7.624, 2.828, 22.949], [1.22, 8.077, 22.524], [4.083, 6.254, 19.28], [3.809, 9.83, 21.436], [5.18, 9.83, 22.908], [8.094, 0.215, 13.835], [2.365, 9.827, 22.957], [2.882, 9.985, 17.488], [9.302, 6.334, 19.236], [5.49, 1.112, 18.819], [6.598, 2.809, 18.984], [10.427, 6.328, 22.89], [5.18, 6.328, 22.912], [9.371, 4.712, 17.248], [5.389, 8.117, 18.828], [1.378, 6.27, 19.153], [2.797, 6.196, 17.662], [1.31, 9.709, 18.708], [10.674, 4.573, 18.803], [9.057, 2.827, 21.416], [10.685, 1.065, 18.767], [2.693, 1.079, 21.141], [10.468, 4.575, 20.938], [6.83, 0.99, 17.194], [2.695, 8.08, 21.143], [5.219, 4.581, 20.953], [1.178, 7.429, 17.06], [10.424, 9.832, 22.89], [7.94, 1.076, 21.138], [7.686, 6.392, 15.413], [7.991, 9.837, 17.78], [3.069, 7.349, 10.59], [6.114, 1.596, 14.774], [2.897, 3.589, 12.256], [4.002, 8.042, 14.205], [9.782, 1.356, 12.034], [6.734, 7.337, 13.769], [9.734, 5.057, 14.538], [1.608, 4.478, 17.254], [0.112, 0.098, 14.721], [9.404, 8.576, 9.998], [8.104, 2.914, 15.443], [4.077, 5.39, 13.415], [9.217, 8.179, 17.355], [5.49, 5.838, 15.751]]}, "run_times": ["melt and quench of 2 cells with the learned potential PET-MAD, 64 runs (158 atoms): 1,926 to 5,491 s each on 4 vCPUs (AMD EPYC, Intel Xeon).", "r²SCAN relaxation, 122 runs (158 atoms): 113 to 1,238 s each on 16 vCPUs (AMD EPYC, Intel Xeon).", "HSE06 single point, 3 runs (158 atoms): 436 to 869 s each on 16 vCPUs (AMD EPYC, Intel Xeon)."]}